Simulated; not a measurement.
{"formula": "Ti4ZnAl5", "space_group": "P4/m", "property": "electric field gradients and quadrupole couplings", "method": {"name": "r²SCAN", "program": "dft", "known_error": "In our tests on 74 crystals, 83 quadrupole couplings of various elements lay typically 10% from the measured ones, and within 25% four times in five, though small ones can be far off."}, "notes": ["The gradients are for atoms at rest. Vzz is the tensor's principal value of largest size. A coupling is the size of eQVzz/h, for the isotope's tabulated quadrupole moment Q (Stone, IAEA, INDC(NDS)-0833, 2021). A site's number counts its element's sites in the structure's order."], "caution": "Some of these results are doubtful; see the notes after them.", "structure": {"cell": {"a": 6.29, "c": 3.985}, "sites": [["Ti", "4j", 0.1979, 0.382, 0], ["Zn", "1a", 0, 0, 0], ["Al", "1d", 0.5, 0.5, 0.5], ["Al", "4k", 0.1002, 0.6933, 0.5]], "relaxed_in": "r²SCAN", "starting_structure": "a calculated one, made by putting other elements into a structure from the Materials Project or the Crystallography Open Database and relaxing it with the learned potential PET-OMat"}, "values": {"sites": {"Ti": {"Vzz_1e21_V_per_m2": -2.95, "asymmetry": 0.78, "isotope": "49Ti", "quadrupole_coupling_size_MHz": 17.6, "highest_NQR_line_MHz": 3.52}, "Zn": {"Vzz_1e21_V_per_m2": 3.11, "asymmetry": 0.0, "isotope": "67Zn", "quadrupole_coupling_size_MHz": 9.16, "highest_NQR_line_MHz": 2.75}, "Al1": {"Vzz_1e21_V_per_m2": -2.27, "asymmetry": 0.0, "Vzz_axis": "along c", "isotope": "27Al", "quadrupole_coupling_size_MHz": 8.03, "highest_NQR_line_MHz": 2.41}, "Al2": {"Vzz_1e21_V_per_m2": 2.02, "asymmetry": 0.71, "Vzz_axis": "at right angles to c", "isotope": "27Al", "quadrupole_coupling_size_MHz": 7.16, "highest_NQR_line_MHz": 1.99}}}, "ground_state": {"method": "r²SCAN", "program": "dft", "energy_above_hull_meV_per_atom": 7, "magnetic_order": "none"}, "notes_on_the_results": {"notes": ["By Löwdin's projections, Al1's p orbital along the axis of Vzz holds 0.98 electrons, and the two across it 0.75 each on average; Al2's p orbital along the axis of Vzz holds 0.77 electrons, and the two across it 0.90 each on average. These counts move charge from anions to cations, so they compare only between sites with like neighbours, and to about 0.03 electron. In our tests such counts followed large changes of a gradient, but not always those of about 10%.", "At Ti and Zn, a coarser mesh of k-points may change the gradient by up to a quarter, or by 0.04 × 10²¹ V/m² where it is small."]}, "run_times": {"this_property": ["r²SCAN single point with electric field gradients, 2 runs (10 atoms): 7 s (1,078 k-points) and 15 s (2,430 k-points) on 16 vCPUs (AMD EPYC).", "r²SCAN single point (10 atoms, 576 k-points): 20 s on 4 vCPUs (AMD EPYC).", "Together these used 7.2 vCPU-minutes."]}}